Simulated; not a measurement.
{"formula": "MnInO3", "space_group": "P6_3/mmc", "property": "core-level shift in X-ray photoemission", "of": {"line": "O 1s", "reference": "IrO₂, in space group 136"}, "method": {"name": "r²SCAN without a U or spin–orbit coupling, with a core electron taken out of one atom in a supercell of 80 atoms, and the valence electrons relaxed (ΔSCF). Our own script subtracts the reference crystal's result", "program": "VASP 6.6.1, with our DFT code and pydefect 0.10.1 for a charged supercell's images", "known_error": "Our only tests on magnets were ten lines of Fe, Co, Ni, NiO, Co₃Sn₂S₂, CuBi₂O₄ and VN (to which r²SCAN gives moments), of which divalent Cu's lay 1.5 eV below the measured one, and the others from 0.7 below to 0.4 above, while in ionic oxides without moments most lines were about 1 eV too high."}, "notes": ["The spins were started in the crystal's antiferromagnetic order, but without its U. The reference, IrO₂, is calculated with no moments allowed, so any shift includes what the moments themselves do.", "The hole leaves the supercell charged. The screening part includes a correction of +0.30 eV for its periodic images, with the electrons' permittivity of 5.7 to 8.0 that our DFT code gives in PBEsol+U.", "Counted from the valence band's top, as the known error's measurements of such crystals are too, a shift tells as much of that top as of the atom's charge. Counted from the Fermi level, as most spectra are, the line would lie higher by up to that top's real distance from the conduction band. The top is r²SCAN's, whose error differs between kinds of state, so a small shift between two crystals with unlike tops may be the functional's.", "The sites of O are numbered as the structure lists them, and a value without a site is the mean over its atoms.", "A positive shift is a higher binding energy than the reference's. The initial-state part is from the level's depth in the ground state, and the screening part is positive where the hole is screened less well than in the reference. Satellites, vibrations and surfaces are left out.", "The level's depth is from the crystal's own cell, and the screening part from two runs of the supercell with the same settings, with the hole and without. There the hole's atom is a species of its own, and the others may have softer PAW files.", "The reference was calculated at its measured structure.", "The remaining notes are on the crystal's structure and ground state.", "Another structure of this formula, one from the Materials Project in space group P6_3cm, lies 6 meV per atom below the crystal.", "A real form can lie above another if it is made at high pressure or temperature. DFT can also misrank two forms, as r²SCAN puts rutile above anatase, and hcp Co above bcc.", "In our tests on oxides, the gap in r²SCAN with a U missed measured ones by 0.5 eV on average, and was about as often too wide as too narrow.", "r²SCAN+U can choose the wrong magnetic order, or give one to a crystal that really has none."], "caution": "The crystal's structure or ground state is in some doubt; see the notes after the results.", "values": {"binding_energy_from_the_valence_band_top_eV": 529.73, "binding_energy_shift_eV": -0.27, "initial_state_part_eV": -1.22, "screening_part_eV": 0.95, "binding_energy_from_the_valence_band_top_by_site_eV": {"O1": 529.29, "O2": 529.95}, "binding_energy_shift_by_site_eV": {"O1": -0.71, "O2": -0.05}, "initial_state_part_by_site_eV": {"O1": -1.51, "O2": -1.08}, "screening_part_by_site_eV": {"O1": 0.81, "O2": 1.03}, "counted_from": "the valence band's top", "reference_counted_from": "the Fermi level"}, "structure": {"cell": {"a": 3.403, "c": 11.599}, "sites": [["Mn", "2c", "1/3", "2/3", 0.25], ["In", "2a", 0, 0, 0], ["O", "2b", 0, 0, 0.25], ["O", "4f", "1/3", "2/3", 0.0852]], "relaxed_in": "r²SCAN+U (U = 1.7 eV on Mn)", "starting_structure": "a calculated one from the Materials Project"}, "ground_state": {"method": "r²SCAN+U", "program": "our DFT code", "energy_above_hull_meV_per_atom": 7, "magnetic_order": "antiferromagnetic", "kind_of_order_is_decided_in_this_method": false}, "notes_on_the_results": {"notes": ["In r²SCAN, whose gaps are usually too narrow, the hole at O1 and O2 pulls an empty level down to the valence band, and 0.2 electrons fall into it. That makes the energy less sure than usual. If a real hole does so too, its line has satellites, and this is the energy of its best screened part.", "The remaining notes are on the crystal's structure and ground state.", "The magnetic order is undecided, since the states that were compared may fill their orbitals differently.", "In rougher runs, whose k-points may differ, another magnetic order lies only 1.0 meV per Mn below the one that is given, and has a gap in r²SCAN+U that is about 0.4 eV wider.", "In its magnetic order, a distortion strains the crystal by up to 0.6%, which is averaged out in the structure that is given."]}, "run_times": {"this_property": ["Our DFT code, PBEsol+U DFPT permittivity and Born charges with their ground state (20 atoms, 162 k-points, further k-points of its own for the field's response, spin-polarised): 60 s on 16 vCPUs (AMD EPYC).", "pydefect, image-charge correction: 2 s on 4 vCPUs (AMD EPYC).", "Its runs, timed or not, include those on its reference."]}}